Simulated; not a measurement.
{"formula": "CaLa2Cu2Zn2Si4", "space_group": "Immm", "property": "relaxed structure and formation energy", "method": {"name": "r²SCAN", "program": "dft", "known_error": "On alloys and other crystals with few anions or none in our tests, it missed measured formation enthalpies by 0.05 eV per atom and volumes by 1.5% on average. Its competing phases and elements may have used any of our builds. Put on one zero, their energies agreed within 0.13 meV per atom in nine of ten, but about one magnetic run in fifty ended in another state."}, "notes": ["A learned potential took the relaxation's first steps, and DFT finished it. No distortion of lower symmetry was looked for, except any that an order of spins or orbitals brings, so the crystal may be unstable against one.", "The hull is built from a list of measured and predicted phases of these elements, in the same method. Most of those were relaxed by a learned potential and then loosely by DFT, which in a few left the potential's cell as it was.", "In our tests the cohesive energies of 22 transition metals missed by 0.4 eV per atom on average, and a compound carries its elements' errors in proportion.", "The states at the Fermi level are averaged over about 0.1 eV.", "A label such as Si1 counts that element's sites, in the structure's order.", "Our list of phases has no other structure of this formula, so none was compared."], "values": {"formation_energy_eV_per_atom": -0.575, "energy_above_hull_meV_per_atom": 47, "cohesive_energy_eV_per_atom": 4.15, "band_gap_eV": 0.0, "states_at_fermi_level_per_eV_per_atom": 0.36, "unenhanced_sommerfeld_coefficient_mJ_per_K2_per_mol_of_atoms": 0.84, "density_g_per_cm3": 5.28, "volume_Å3_per_atom": 19.66, "magnetic_order": "none", "dimensions_of_bonding": 3, "is_polar": false, "nearest_neighbours_Å": {"Cu–Si": 2.35, "Zn–Si": 2.54, "Ca–Cu": 3.11, "La–Si": 3.17}, "neighbours": {"Ca": "4 Cu at 3.11 Å and 8 Si at 3.20 Å", "La": "6 Si (4 at 3.17 and 2 at 3.18 Å), 4 Cu at 3.24 Å and 4 Zn (2 at 3.30 and 2 at 3.32 Å)", "Cu": "3 Si (2 at 2.35 and 1 at 2.38 Å), 2 Ca at 3.11 Å and 4 La at 3.24 Å", "Zn": "4 Si (2 at 2.54 and 2 at 2.58 Å), 4 Zn at 2.98 Å and 4 La (2 at 3.30 and 2 at 3.32 Å)", "Si1": "2 Cu at 2.35 Å, 1 Si at 2.37 Å, 2 La at 3.18 Å and 4 Ca at 3.20 Å", "Si2": "1 Cu at 2.38 Å, 4 Zn (2 at 2.54 and 2 at 2.58 Å) and 4 La at 3.17 Å"}, "lowest_mixture_of_other_formulas": [{"formula": "CaLaZn2Si2", "space_group": "P-3m1", "share_of_atoms": 0.545, "formation_energy_eV_per_atom": -0.627, "structure_is_from": "OQMD"}, {"formula": "LaCu2Si2", "space_group": "I4/mmm", "share_of_atoms": 0.455, "formation_energy_eV_per_atom": -0.615, "structure_is_from": "the Materials Project"}], "energy_above_that_mixture_meV_per_atom": 47}, "structure": {"cell": {"a": 4.169, "b": 4.252, "c": 24.402}, "sites": [["Ca", "2a", 0, 0, 0], ["La", "4j", 0.5, 0, 0.1453], ["Cu", "4j", 0.5, 0, 0.4071], ["Zn", "4i", 0, 0, 0.25], ["Si", "4i", 0, 0, 0.4514], ["Si", "4j", 0.5, 0, 0.3097]], "relaxed_in": "r²SCAN", "before_relaxation": {"source": "a calculated one from the Open Quantum Materials Database", "space_group": "Immm", "cell": {"a": 4.185, "b": 4.226, "c": 24.517}, "sites": [["Ca", "2a", 0, 0, 0], ["La", "4j", 0.5, 0, 0.1452], ["Cu", "4j", 0.5, 0, 0.4074], ["Zn", "4i", 0, 0, 0.25], ["Si", "4i", 0, 0, 0.4516], ["Si", "4j", 0.5, 0, 0.3101]]}}, "notes_on_the_results": {"notes": ["The formation energy is relative to fcc Ca, double hcp La, fcc Cu, hcp Zn and diamond Si.", "No lower state came from starting with parallel or opposed spins."]}, "run_times": {"relaxation_and_ground_state": ["The learned potential PET-MAD, first guess at the structure, which DFT may not use (11 atoms): 11 s on 4 vCPUs (AMD EPYC).", "r²SCAN single point, 8 runs (11 atoms): from 10 s (144 k-points, light settings) to 34 s (144 k-points, spin-polarised, light settings) on 4 vCPUs (AMD EPYC), summing to 2.7 min.", "r²SCAN single point, 5 runs (22 atoms, spin-polarised, light settings): from 17 s to 26 s (both of those: 72 k-points) on 16 vCPUs (AMD EPYC), summing to 1.8 min.", "r²SCAN relaxation, 2 runs (11 atoms): 13 s (200 k-points, 6 steps) and 14 s (400 k-points, 4 steps) on 16 vCPUs (AMD EPYC).", "r²SCAN single point with band energies (11 atoms, 200 k-points, bands at 174 k-points): 16 s on 16 vCPUs (AMD EPYC).", "Together these used 51 vCPU-minutes."]}}